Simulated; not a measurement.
{"formula": "TeO2", "space_group": "Ima2", "property": "phonon spectrum", "method": {"name": "harmonic phonons by finite displacements in r²SCAN", "program": "The DFT code for the forces and phonopy 4.13 for the dynamical matrices, with our own scripts for the force constants, their interpolation and the sums", "known_error": "In our tests of r²SCAN on insulators without moments, the highest optical frequency at Γ, without any longitudinal shift, was typically 1.3% from the measured one (91 crystals) and the entropy at 298 K 1.2% (62), with nine in ten within about 6 and 4%, but one soft polar mode was 30% too low. Those tests had phonopy's usual interpolation, and not this one, which hasn't been tested against measurement. It's least sure for the softest sound waves, which it can make too stiff or too soft, and so for the displacements, above all in layers, chains or molecules."}, "notes": ["The force constants are from frozen waves at 5 distinct wavevectors, on a superlattice that is at least 9 Å across. One further wave was calculated apart, and the interpolation doesn't use it.", "The LO–TO splitting is from Born charges and ε∞ found by perturbation theory with r²SCAN.", "The optical frequencies at Γ are without the shift of the longitudinal modes.", "On a superlattice under 10 Å across the displacements may be off by 5% or more, since it has few of the long waves on which they rest.", "The sums over the modes are given whether or not the crystal survives to each temperature, and leave out anharmonicity and thermal expansion.", "An instability between the calculated wavevectors could be missed, as could a weak one to a uniform strain.", "The Debye temperature is that of a Debye spectrum with the same mean frequency, and can lie far from the usual one, which rests on the sound waves.", "Wavevectors q are in the reciprocal axes of the conventional cell. After ≡ comes the shortest equivalent one.", "The values leave out spin–orbit coupling.", "The remaining notes are on the crystal's structure and ground state.", "The gap in r²SCAN is typically 20 to 30% too narrow, by our tests.", "With spin–orbit coupling a gap in r²SCAN is usually too narrow, so it needn't be nearer the real one than the gap without."], "structure": {"cell": {"a": 6.885, "b": 13.096, "c": 4.502}, "sites": [["Te", "4b", 0.25, 0.127, 0], ["Te", "4b", 0.25, 0.6437, 0.2071], ["O", "4b", 0.25, 0.5146, 0.517], ["O", "4b", 0.25, 0.7048, 0.5908], ["O", "8c", 0.0556, 0.148, 0.7104]], "relaxed_in": "r²SCAN", "starting_structure": "a calculated one from the Alexandria database"}, "values": {"has_imaginary_modes": false, "highest_frequency_cm-1": 817, "optical_frequencies_at_gamma_cm-1": [35, 48, 74, 92, 101, 123, 135, 146, 154, 158, 163, 174, 220, 228, 231, 240, 302, 306, 307, 315, 328, 396, 398, 423, 442, 566, 572, 625, 662, 683, 767, 788, 796], "highest_longitudinal_frequency_at_gamma_cm-1": 817, "frequencies_at_zone_boundary_cm-1": {"q = (0, 0, 1) ≡ (0, 1, 0)": [29, 39, 39, 61, 68, 79, 90, 95, 102, 108, 125, 131, 182, 199, 200, 212, 223, 232, 253, 302, 305, 309, 328, 330, 400, 408, 421, 495, 564, 574, 625, 679, 732, 767, 803, 815], "q = (0, 1/2, 1/2)": [31, 38, 41, 68, 84, 88, 100, 101, 102, 110, 132, 153, 167, 200, 204, 209, 222, 228, 243, 299, 304, 319, 319, 320, 406, 417, 439, 449, 559, 561, 637, 680, 705, 772, 778, 797], "q = (1/2, 1/2, 0)": [32, 36, 48, 66, 79, 86, 95, 106, 116, 136, 145, 158, 168, 204, 206, 216, 251, 274, 286, 286, 294, 301, 313, 357, 404, 415, 422, 462, 624, 646, 647, 663, 740, 770, 788, 804], "q = (1/2, 0, 1/2)": [48, 48, 56, 56, 95, 95, 108, 108, 126, 126, 144, 144, 181, 181, 231, 231, 267, 267, 289, 289, 297, 297, 310, 310, 422, 422, 437, 437, 627, 627, 657, 657, 734, 734, 785, 785]}, "dispersion_cm-1": {"(ζ, 0, 0)": {"ζ = 0": [0, 0, 0, 35, 48, 74, 92, 101, 123, 135, 146, 154, 160, 163, 174, 226, 231, 240, 302, 306, 307, 315, 325, 373, 396, 398, 423, 442, 566, 625, 662, 683, 753, 767, 788, 796], "ζ = 1/2*": [29, 39, 40, 65, 77, 82, 89, 111, 129, 139, 141, 157, 176, 196, 205, 219, 249, 275, 286, 288, 293, 309, 314, 355, 412, 415, 421, 455, 622, 641, 653, 662, 739, 766, 797, 799], "ζ = 1": [29, 39, 39, 61, 68, 79, 90, 95, 102, 108, 125, 131, 182, 199, 200, 212, 223, 232, 253, 302, 305, 309, 328, 330, 400, 408, 421, 495, 564, 574, 625, 679, 732, 767, 803, 815]}, "(0, ζ, 0)": {"ζ = 0": [0, 0, 0, 35, 48, 74, 93, 101, 123, 146, 151, 158, 163, 164, 174, 220, 228, 231, 240, 306, 307, 315, 327, 328, 396, 403, 423, 531, 566, 572, 625, 683, 733, 783, 788, 817], "ζ = 1/2*": [18, 27, 43, 46, 50, 82, 83, 104, 113, 117, 139, 143, 174, 180, 196, 221, 223, 230, 247, 301, 306, 308, 328, 336, 398, 404, 422, 513, 565, 573, 625, 681, 733, 771, 799, 816], "ζ = 1": [29, 39, 39, 61, 68, 79, 90, 95, 102, 108, 125, 131, 182, 199, 200, 212, 223, 232, 253, 302, 305, 309, 328, 330, 400, 408, 421, 495, 564, 574, 625, 679, 732, 767, 803, 815]}, "(0, 0, ζ)": {"ζ = 0": [0, 0, 0, 35, 48, 74, 92, 102, 127, 135, 146, 154, 158, 164, 174, 220, 228, 231, 257, 302, 306, 307, 321, 328, 398, 405, 442, 454, 566, 572, 662, 668, 698, 767, 796, 802], "ζ = 1/2*": [31, 38, 56, 68, 72, 82, 98, 107, 109, 119, 120, 151, 179, 196, 199, 205, 228, 236, 236, 299, 305, 315, 319, 320, 412, 416, 436, 448, 559, 561, 638, 679, 704, 771, 780, 796], "ζ = 1": [29, 39, 39, 61, 68, 79, 90, 95, 102, 108, 125, 131, 182, 199, 200, 212, 223, 232, 253, 302, 305, 309, 328, 330, 400, 408, 421, 495, 564, 574, 625, 679, 732, 767, 803, 815]}}, "density_of_states": {"bin_width_cm-1": 50, "percent_of_modes": [7, 12, 13, 7, 10, 7, 11, 0, 9, 2, 0, 3, 5, 3, 3, 7, 1]}, "mean_frequency_cm-1": 319, "mean_frequency_by_element_cm-1": {"Te": 173, "O": 392}, "debye_temperature_of_the_mean_frequency_K": 612, "widest_gap_cm-1": 28, "branch_groups": [{"branches": 24, "range_cm-1": [0, 373], "kinetic_energy_percent": {"O": 55, "Te": 45}}, {"branches": 4, "range_cm-1": [396, 531], "kinetic_energy_percent": {"O": 88, "Te": 12}}, {"branches": 4, "range_cm-1": [559, 683], "kinetic_energy_percent": {"O": 90}}, {"branches": 4, "range_cm-1": [693, 817], "kinetic_energy_percent": {"O": 93}}], "zero_point_energy_meV_per_atom": 59.3, "vibrational_free_energy_meV_per_atom": {"50 K": 59, "100 K": 55, "200 K": 41, "298 K": 19, "600 K": -87, "1000 K": -283}, "vibrational_entropy_J_per_K_mol_atoms": {"50 K": 3.5, "100 K": 8.9, "200 K": 18.2, "298 K": 25.5, "600 K": 40.7, "1000 K": 52.9}, "isochoric_heat_capacity_J_per_K_mol_atoms": {"50 K": 5.4, "100 K": 10.4, "200 K": 16.5, "298 K": 19.8, "600 K": 23.3, "1000 K": 24.3}, "isochoric_specific_heat_at_298_K_J_per_g_K": 0.371, "mean_on_site_force_constant_N_per_m": {"Te": 406, "O": 196}, "rms_displacement_along_one_axis_at_298_K_Å": {"Te": 0.103, "O": 0.149}, "rms_displacement_along_one_axis_at_0_K_Å": {"Te": 0.037, "O": 0.07}, "rms_displacement_by_axis_at_298_K_Å": {"Te": {"a": 0.105, "b": 0.093, "c": 0.111}, "O": {"a": 0.145, "b": 0.154, "c": 0.147}}}, "measured": ["Measured on TeO2 (amorphous): Debye temperature 249 K (298 K, from elastic constants, sound velocity).", "Measured on TeO2 (tetragonal, P41212): Debye temperature 232 K (single crystal, calorimetric, low-temperature limit, from heat capacity at 0.06-0.28 K, relaxation calorimetry).", "Measured on TeO2 (P41212): heat capacity 63.9 J/(mol K) (298 K).", "Measured on TeO2 (P41212): heat capacity 15.89 cal/(mol K), or 22.16 J/(K·mol of atoms) (298 K).", "Measured on TeO2 (P41212): highest zone-centre phonon 786 cm⁻¹ (at 85 K, by Raman scattering, on a single crystal).", "Measured on TeO2 (alpha-TeO2 tetragonal, P41212): highest zone-centre phonon 784 cm⁻¹ (single crystal, polarized Raman).", "Measured on TeO2 (P41212): standard entropy 17.7 cal/(mol K) (298 K).", "Measured on TeO2 (P41212): standard entropy 16.99 cal/(mol K), or 23.7 J/(K·mol of atoms) (298 K)."], "ground_state": {"method": "r²SCAN", "program": "dft", "energy_above_hull_meV_per_atom": 35, "magnetic_order": "none"}, "notes_on_the_results": {"notes": ["For the interpolation, each force constant, apart from the dipoles' part, which is summed by Ewald's method, is shared among its pair's periodic images, with weights that fall as the seventh power of their distance, and the shares are then adjusted to meet Born and Huang's conditions of rotational invariance and zero stress. That leaves the modes at the superlattice's own wavevectors as they were calculated.", "Calculated apart, the lowest mode is 12 cm⁻¹ at q = (1/8, 1/8, 0), where the interpolation gives 12.", "The zone's boundary is listed only where a wave doubles the cell. The softest mode there has 84% of its kinetic energy on Te and 16% on O, and moves the atoms mostly along a.", "The dispersion's lines are in the reciprocal axes of the conventional cell, and run from Γ up to the wave that doubles the primitive cell. A point with * is interpolated, which is least sure for the lowest branches, and can make a real mode imaginary, or an imaginary one real. At ζ = 0 the longitudinal modes have their shift for that direction. On a superlattice under 10 Å across, a low mode with * can be off by half or more, as one was in our test of HfVGe.", "The remaining notes are on the crystal's structure and ground state.", "The crystal lies 35 meV per atom above another structure of this formula, a measured one (COD 1520934) in space group P2_12_12_1.", "Another structure of this formula, a measured one (COD 1530871) in space group P4_32_12, lies 34 meV per atom below the crystal."]}, "run_times": {"this_property": ["r²SCAN single point, 24 runs (12 atoms): from 12 s (72 k-points) to 25 s (160 k-points) on 4 vCPUs (AMD EPYC), summing to 6.5 min.", "r²SCAN single point, 87 runs: from 8 s (24 atoms, 36 k-points) to 1.9 min (96 atoms, 20 k-points) on 16 vCPUs (AMD EPYC), summing to 42 min.", "r²SCAN DFPT permittivity and Born charges with their ground state (12 atoms, 48 k-points, 324-point k-mesh for the density and further k-points of its own for the field's response): 47 s on 16 vCPUs (AMD EPYC).", "phonopy, phonon spectrum and thermal properties from given force constants (12 atoms): 4 s on 4 vCPUs (AMD EPYC).", "phonopy, phonon spectrum and thermal properties from given force constants (12 atoms): 28 s on 1 vCPU (Intel Xeon).", "phonopy, phonon density of states from given force constants (12 atoms): 12 s on 1 vCPU (Intel Xeon).", "phonopy, phonon dispersion from given force constants (12 atoms): 1 s on 1 vCPU (Intel Xeon).", "Together these used 12 vCPU-hours."]}}